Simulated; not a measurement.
{"formula": "MoFeGa", "space_group": "P-62m", "property": "Bader charges", "method": {"name": "r²SCAN, with Bader's analysis of the density", "program": "our DFT code", "known_error": "In our tests on over 100 crystals, our DFT code's and VASP's mean charges of an element differed by 0.01 e in the median, and by about 0.3 e at most, in perchlorates, where our DFT code's match a calculation with all the electrons."}, "notes": ["Sites are numbered by element in the order of the structure's list, and are given only where an element's atoms differ by 0.05 e or more.", "A Bader charge is not an oxidation state: in a salt it's usually smaller, and in an alloy it also counts how the atoms share the space.", "Our own script averages the atoms' charges, and gives any maximum of the density on a bond between two like atoms of a non-metal or metalloid to those atoms.", "Electrons between the atoms, as in an electride, count as an atom's unless the density has a maximum there.", "The remaining notes are on the crystal's structure and ground state.", "r²SCAN puts the magnetic metals Cr, Fe and Co too low in energy beside many of their compounds, so one that has been made can seem unstable, most of all where that element is among its competing phases.", "r²SCAN can give a metal moments that are too large, or that the real one lacks, and can choose the wrong order."], "caution": "The crystal's structure or ground state is in some doubt; see the notes after the results.", "structure": {"cell": {"a": 7.143, "c": 2.785}, "sites": [["Mo", "3f", 0.3575, 0, 0], ["Fe", "1a", 0, 0, 0], ["Fe", "2d", "1/3", "2/3", 0.5], ["Ga", "3g", 0.696, 0, 0.5]], "relaxed_in": "r²SCAN", "starting_structure": "a calculated one from the Alexandria database"}, "values": {"mean_charges_e": {"Mo": 0.29, "Fe": -0.15, "Ga": -0.14}, "charges_of_unlike_sites_e": {"Fe1": -0.11, "Fe2": -0.17}, "mean_basin_volumes_Å3": {"Mo": 15.2, "Fe": 12.3, "Ga": 13.5}}, "ground_state": {"method": "r²SCAN", "program": "our DFT code", "energy_above_hull_meV_per_atom": 186, "magnetic_order": "antiferromagnetic"}, "notes_on_the_results": {"notes": ["The remaining notes are on the crystal's structure and ground state.", "In its magnetic order, a distortion shifts atoms by up to 0.08 Å, which is averaged out in the structure that is given."]}, "run_times": {"this_property": ["Our DFT code, r²SCAN single point with Bader charges (18 atoms, 441 k-points, spin-polarised): 3.0 min on 16 vCPUs (Intel Xeon)."]}}